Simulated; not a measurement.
{"formula": "TlVO(SO4)2", "space_group": "P2_12_12_1", "property": "elastic stiffness", "method": {"name": "r²SCAN, from the stresses under strains of about 1% with the atoms relaxed, at 0 K", "program": "dft", "known_error": "In our tests of r²SCAN on semiconductors and insulators without moments, the bulk modulus was typically 6% from the measured one (167 crystals), and the shear modulus 4%, mostly too high (57)."}, "notes": ["The constants are the independent ones, in Voigt's notation, with x along a and y in the plane of a and b.", "The first three moduli are a polycrystal's, as Hill's means of Reuss's and Voigt's bounds, and they give the sound speeds and the Debye temperature. The hydrostatic bulk modulus is a single crystal's, in the limit of zero pressure. The minimum conductivity is Cahill's estimate of what vibrations alone would carry in the same solid fully disordered, at high temperature, and isn't the crystal's.", "An elastically stable crystal can still have unstable vibrations.", "The values leave out spin–orbit coupling.", "The remaining notes are on the crystal's structure and ground state.", "The gap in r²SCAN is typically 20 to 30% too narrow, by our tests."], "values": {"bulk_modulus_GPa": 31.5, "shear_modulus_GPa": 17.5, "young_modulus_GPa": 44.3, "poisson_ratio": 0.27, "elastically_stable": true, "elastic_constants_GPa": {"C11": 118, "C12": 20.6, "C13": 27.2, "C22": 42.3, "C23": 17.8, "C33": 32.8, "C44": 11.1, "C55": 26.3, "C66": 19.1}, "density_g_per_cm3": 4.15, "hydrostatic_bulk_modulus_GPa": 27.0, "bulk_modulus_bounds_GPa": [27.0, 36.0], "shear_modulus_bounds_GPa": [15.2, 19.8], "universal_anisotropy_index": 1.9, "bulk_over_shear_modulus": 1.8, "young_moduli_along_x_y_z_GPa": [94.5, 32.3, 22.1], "linear_compressibilities_along_x_y_z_per_TPa": [0.94, 13.8, 22.2], "longitudinal_sound_speed_km_per_s": 3.63, "transverse_sound_speed_km_per_s": 2.05, "mean_sound_speed_km_per_s": 2.28, "debye_temperature_K": 280, "minimum_lattice_thermal_conductivity_W_per_m_K": 0.73}, "structure": {"cell": {"a": 4.945, "b": 8.846, "c": 16.95}, "sites": [["Tl", "4a", 0.2254, 0.0865, 0.4446], ["V", "4a", 0.2471, 0.1692, 0.1918], ["S", "4a", 0.2436, 0.3755, 0.9255], ["S", "4a", 0.2467, 0.7706, 0.1991], ["O", "4a", 0.0214, 0.1928, 0.2855], ["O", "4a", 0.026, 0.9156, 0.6116], ["O", "4a", 0.0463, 0.3327, 0.7383], ["O", "4a", 0.0533, 0.5866, 0.3601], ["O", "4a", 0.2079, 0.2327, 0.6151], ["O", "4a", 0.2138, 0.5176, 0.4889], ["O", "4a", 0.2437, 0.336, 0.163], ["O", "4a", 0.2409, 0.7821, 0.445], ["O", "4a", 0.2459, 0.0828, 0.7371]], "relaxed_in": "r²SCAN", "starting_structure": "a calculated one from the Materials Cloud three-dimensional crystals database, as copied in the data set Massive Atomic Diversity"}, "ground_state": {"method": "r²SCAN", "program": "dft", "energy_above_hull_meV_per_atom": 0, "magnetic_order": "none"}, "run_times": {"this_property": ["r²SCAN relaxation in a fixed cell for the elastic constants, 7 runs (52 atoms, 24 k-points): from 18 s (1 step) to 2.5 min (8 steps) on 16 vCPUs, summing to 13 min."]}}